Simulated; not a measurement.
{"formula": "Ti2Pd2Au2InAl", "space_group": "P-4m2", "property": "plasma frequency and Fermi velocity", "method": {"name": "r²SCAN", "program": "The DFT code and BoltzTraP2 26.3.1", "known_error": "In our tests on 28 metals, its plasma frequencies missed the measured ones by 13% in the median and were mostly too high, most of all in the magnets Fe and FeSn, at 1.7 and 2.6 times the measured."}, "notes": ["BoltzTraP2 interpolated the bands from 160 irreducible k-points. The sums over the Fermi surface are at 300 K, without spin–orbit coupling. The plasma frequency is Drude's, unscreened. All electrons are taken to have one mean free path λ, which isn't calculated. Correlations that make electrons heavier are left out.", "These are the figures of the magnetic order that is given, and can change much with that order."], "caution": "The crystal's structure or ground state is in some doubt; see the notes after the results.", "values": {"plasma_frequency_eV": 3.79, "rms_fermi_velocity_1e5_m_per_s": 4.16, "resistivity_times_mean_free_path_1e-16_ohm_m2": 15.3, "lowest_plasma_frequency_eV": 3.3, "highest_plasma_frequency_eV": 4.01, "resistivity_times_mean_free_path_along_best_axis_1e-16_ohm_m2": 14.0, "resistivity_times_mean_free_path_along_worst_axis_1e-16_ohm_m2": 18.8, "spin_polarisation_of_current_percent": -9}, "structure": {"cell": {"a": 4.42, "c": 6.733}, "sites": [["Ti", "1a", 0, 0, 0], ["Ti", "1c", 0.5, 0.5, 0.5], ["Pd", "2g", 0, 0.5, 0.2775], ["Au", "2g", 0, 0.5, 0.7353], ["In", "1b", 0.5, 0.5, 0], ["Al", "1d", 0, 0, 0.5]], "relaxed_in": "r²SCAN", "starting_structure": "a calculated one from the Open Quantum Materials Database"}, "ground_state": {"method": "r²SCAN", "program": "dft", "energy_above_hull_meV_per_atom": 60, "magnetic_order": "ferromagnetic", "kind_of_order_is_decided_in_this_method": false}, "notes_on_the_results": {"notes": ["The plasma frequency is 4.01 eV in the ab plane and 3.30 along c, with a root mean square of 3.79.", "The resistivity times λ is 14.0 × 10⁻¹⁶ Ω m² in the ab plane and 18.8 along c, with a harmonic mean of 15.3.", "The mean plasma frequency is 2.55 eV for the majority spin and 2.80 eV for the minority spin, which add in squares. In these sums the two spins have 0.24 and 0.28 states per eV and atom, with root-mean-square velocities of 4.16 and 4.17 × 10⁵ m/s. With one relaxation time, the current's spin polarisation is 9%, in favour of the minority spin.", "The remaining notes are on the crystal's structure and ground state.", "The magnetic order is undecided, since the lowest states are too close to rank with confidence. DFT often gives a metal weak moments that the real one lacks, so this one's may not be real."]}, "run_times": {"this_property": ["r²SCAN single point with band energies, 3 runs (8 atoms, 640 k-points, spin-polarised): from 22 s (bands at 72 k-points) to 41 s (bands at 320 k-points) on 16 vCPUs (AMD EPYC), summing to 85 s.", "BoltzTraP2, band interpolation and Boltzmann transport, 2 runs (8 atoms, 13 bands): 6 s (72 irreducible k-points) and 6 s (160 irreducible k-points) on 4 vCPUs (Intel Xeon).", "Together these used 23 vCPU-minutes."]}}